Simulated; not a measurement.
{"formula": "K3InP2", "space_group": "Ibam", "property": "Bader charges", "method": {"name": "r²SCAN+rVV10, with Bader's analysis of the density", "program": "our DFT code", "known_error": "In our tests on over 100 crystals, our DFT code's and VASP's mean charges of an element differed by 0.01 e in the median, and by about 0.3 e at most, in perchlorates, where our DFT code's match a calculation with all the electrons."}, "notes": ["A Bader charge is not an oxidation state: in a salt it's usually smaller, and in an alloy it also counts how the atoms share the space.", "Our own script averages the atoms' charges, and gives any maximum of the density on a bond between two like atoms of a non-metal or metalloid to those atoms.", "The remaining notes are on the crystal's structure and ground state.", "The gap in r²SCAN+rVV10 is typically 20 to 30% too narrow, by our tests."], "values": {"mean_charges_e": {"K": 0.75, "In": 0.76, "P": -1.51}, "mean_basin_volumes_Å3": {"K": 24.6, "In": 20.9, "P": 45.0}}, "structure": {"cell": {"a": 7.57, "b": 14.45, "c": 6.755}, "sites": [["K", "4a", 0, 0, 0.25], ["K", "8j", 0.207, 0.3174, 0], ["In", "4b", 0.5, 0, 0.25], ["P", "8j", 0.1905, 0.5982, 0]], "relaxed_in": "r²SCAN+rVV10", "starting_structure": "a calculated one from the Materials Project"}, "ground_state": {"method": "r²SCAN+rVV10", "program": "our DFT code", "energy_above_hull_meV_per_atom": 0, "magnetic_order": "none"}, "run_times": {"this_property": ["Our DFT code, r²SCAN+rVV10 single point with Bader charges (12 atoms, 120 k-points): 27 s on 4 vCPUs (AMD EPYC)."]}}